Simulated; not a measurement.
{"formula": "La3IrAl3Si2", "space_group": "P-62m", "property": "surface energy and work function", "of": {"face": "(1 0 -1 0)", "termination": "La, with Si at 0.50 Å beneath it as cut"}, "method": {"name": "r²SCAN on a slab", "program": "dft", "known_error": "In our r²SCAN tests, work functions were 0.2 eV too low on average and up to 0.7 (37 faces of 16 crystals), and five elements' mean surface energies within 21% of measurement; compounds' are untested."}, "notes": ["The surface stress is rough: in our test on one face of a metal, it went from 0.8 to 1.9 N/m with the mesh and the thickness.", "The cut breaks 12.6 La–Al (3.44 Å), 12.6 La–La (3.79 Å), 12.6 La–Si (3.09 Å) and 6.3 Al–Si (2.92 Å) bonds per nm², for the two new faces together.", "The slab is bare and stoichiometric. A learned potential (PET-OMat) chose its cut and starting positions, from which r²SCAN relaxed it. A reconstruction may have been missed, and no other thickness was tried.", "The values leave out spin–orbit coupling."], "structure": {"cell": {"a": 7.255, "c": 4.374}, "sites": [["La", "3f", 0.4135, 0, 0], ["Ir", "1a", 0, 0, 0], ["Al", "3g", 0.7805, 0, 0.5], ["Si", "2d", "1/3", "2/3", 0.5]], "relaxed_in": "r²SCAN", "starting_structure": "a calculated one from the Alexandria database", "slab": {"atoms": 27, "thickness_A": 18.8, "surface_cell": {"a": 4.37, "b": 7.25, "gamma": 90.0}}}, "values": {"surface_energy_J_per_m2": 1.06, "work_function_eV": 2.57, "tensile_surface_stress_averaged_over_directions_N_per_m": 0.5, "outer_atoms_move_out_from_slab_middle_A": {"La": -0.05}}, "ground_state": {"method": "r²SCAN", "program": "dft", "energy_above_hull_meV_per_atom": 46, "magnetic_order": "none"}, "run_times": {"this_property": ["The learned potential PET-OMat, first guess at the structure, which DFT may not use (9 atoms): 10 s on 4 vCPUs (AMD EPYC).", "The learned potential PET-OMat, screening and relaxations of candidate slabs, 3 runs (at most 112 atoms): from 38 s (1 face) to 3.2 min (11 faces) on 16 vCPUs (AMD EPYC), summing to 4.8 min.", "r²SCAN relaxation in a fixed cell, 3 runs (27 atoms, cell with vacuum): from 23 s (25 k-points, 6 steps) to 68 s (27 k-points, 7 steps) on 16 vCPUs, summing to 2.3 min.", "r²SCAN single point, 3 runs (27 atoms, cell with vacuum): from 30 s (64 k-points) to 37 s (65 k-points) on 16 vCPUs, summing to 1.7 min.", "r²SCAN single point, 3 runs (9 atoms): from 69 s (960 k-points) to 4.1 min (1,170 k-points) on 4 vCPUs (Intel Xeon), summing to 9.3 min.", "Together these used 3.0 vCPU-hours.", "These runs were for 3 cuts of its faces together."]}}